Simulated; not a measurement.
{"formula": "La2PdGa3", "space_group": "Fmmm", "property": "optical response and colour of a metal", "method": {"name": "r²SCAN", "program": "dft", "known_error": "In our tests on 21 metals, its reflectance near 633 nm missed the measured one by 4 percentage points in the median, but by 19 to 28 in copper, TiN and AuAl₂, and in an earlier test by 38 in VN."}, "notes": ["The spectrum is that of independent particles, without local fields or spin–orbit coupling. The free electrons' damping isn't calculated, but taken as 0.1 eV. The transitions between bands are smeared by 0.1 eV, and their lifetimes, which would smooth peaks and dips, are left out.", "A reflectance is a flat surface's at normal incidence, and the colour is that of its mirror reflection in daylight. They and ε are means over polarisations. The film is free-standing and has that mean ε, and the sunlight is AM1.5G. The sphere is far smaller than the wavelength, and a value for a range is a mean over photon energy.", "r²SCAN misplaces the f levels of La, so the transitions from or to them are unreliable.", "The lowest plasmon is taken as the first energy at which ε₁ rises through zero with an ε₂ under 2, or under 5 if that zero is sharp. The strongest peak of energy loss can lie far higher. Over 8 eV ε₁ often grazes zero, so the plasmon can be many eV wide, and another zero could have counted. Its energy hasn't been tested against measurement."], "structure": {"cell": {"a": 8.233, "b": 8.889, "c": 15.409}, "sites": [["La", "8f", 0.25, 0.25, 0.25], ["La", "8g", 0.2316, 0, 0], ["Pd", "8i", 0, 0, 0.1675], ["Ga", "8i", 0, 0, 0.3356], ["Ga", "16m", 0, 0.2439, 0.4168]], "relaxed_in": "r²SCAN", "starting_structure": "a calculated one from the Alexandria database"}, "values": {"unscreened_plasma_energy_of_free_electrons_eV": 2.91, "least_unscreened_plasma_energy_over_polarisations_eV": 2.72, "polarisation_of_plasmon_and_onset": "along b", "lowest_plasmon_eV": 12.66, "interband_onset_eV": null, "reflectance_percent": {"450 nm": 42, "550 nm": 43, "633 nm": 46, "650 nm": 46}, "permittivity_at_633_nm": {"ε1": 0.54, "ε2": 13}, "interband_ε2": {"0.5 eV": 72, "0.75 eV": 46, "1 eV": 25, "1.25 eV": 21, "1.5 eV": 17, "2 eV": 13, "3 eV": 9.1, "5 eV": 8.8}, "colour_CIELAB": {"L*": 72, "a*": 1, "b*": 2, "C*": 2}, "sunlight_absorbed_by_an_opaque_piece_percent": 47, "daylight_through_a_10_nm_film_percent": 35, "width_of_hyperbolic_range_eV": 0.0, "absorption_of_a_small_sphere_in_water_um2_per_um3": {"400 to 700 nm": 20, "700 to 1350 nm": 7.7}, "mean_interband_ε2_from_800_to_2500_nm": 34}, "ground_state": {"method": "r²SCAN", "program": "dft", "energy_above_hull_meV_per_atom": 38, "magnetic_order": "none"}, "notes_on_the_results": {"notes": ["The free electrons' plasma energy is 2.91 eV (2.8 along a, 3.2 along b and 2.7 along c). The plasmon is given for light polarised along b, where the crystal conducts best. That polarisation's ε₁ first rises through zero at 1.97 eV, but with an ε₂ of 12 that is too damped to count as a plasmon. The lowest zero that is sharp, or has little loss, is the plasmon at 12.66 eV.", "Up to 8 eV, the mean ε₂ of the transitions between bands has a local peak of 11 at 3.8 eV. For light polarised along b, the ε₂ of the transitions between bands is already over 1 at 0.3 eV, the lowest energy that is looked at, so no onset is given. A clear window, in which it stays under 1 just above the plasmon, is looked for only where the plasmon lies under 5 eV.", "At 633 nm, by axis, ε is −0.40 + 13i along a, −0.11 + 12i along b and 2.1 + 14i along c.", "The absorption of a small sphere of it in water has no strong, clear peak between 0.5 and 5 eV, but rises to 54 μm² per μm³ by 5 eV. The sphere's plasmon needs ε₁ near −3.5 and a small ε₂.", "From 4.02 eV to 5.82 eV, ε₁ is negative for one polarisation and positive for another, and that is the widest of several such stretches. But to count as hyperbolic it has to be larger in size than ε₂ in both, and no such range is 0.05 eV wide. Within that stretch it comes nearest at 5.36 eV, where ε is 1.3 + 7.5i along a, −3.3 + 8.9i along b and −2.5 + 9.4i along c."]}, "run_times": {"this_property": ["r²SCAN single point with independent-particle optics (12 atoms, 243 k-points, 218 bands, k·p interpolation between the k-points): 4.4 min on 4 vCPUs (AMD EPYC)."]}}